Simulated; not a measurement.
{"formula": "Zn2GaO2N", "space_group": "Cmc2_1", "property": "point defect", "of": {"defect": "Si on Ga's site"}, "method": {"name": "DD-RSH-CAM supercell at one k-point, with the atoms held where r²SCAN left them after a search in PBEsol, and corrected for its size", "program": "VASP 6.6.1, with our DFT code for the band gap and the permittivities, and pydefect 0.10.1 for the correction", "known_error": "Seventeen donors' levels were 0.19 eV from measured ones on average, but the six deeper than 0.1 eV were 0.4 off and the worst 1.7."}, "notes": ["Charges from +1 to −1 were calculated, in a supercell of 72 atoms whose images lie 9.6 Å apart. There, at one mean-value k-point, away from Γ, VASP relaxed eleven defect structures with PBEsol, and then, with r²SCAN, the best at each charge that the defect held. A relaxation stops, often at its first step in the second functional, once it is predicted to gain under 4 meV more in the first or 8 meV in the second, and that gain is counted. One that runs out of steps may have up to 50 meV left. The size correction (after Kumagai and Oba) uses a static permittivity of 9.2 to 10.6 by axis.", "Only the nearest neighbours are listed, so longer bonds may be left out.", "The remaining notes are on the crystal's structure and ground state.", "The gap of an oxide of Zn, Cd, In or tetravalent Sn in r²SCAN is often half the real one."], "caution": "Some of these results are doubtful; see the notes after them.", "structure": {"cell": {"a": 9.607, "b": 5.59, "c": 5.229}, "sites": [["Zn", "8b", 0.1613, 0.1707, 0], ["Ga", "4a", 0, 0.3443, 0.4941], ["O", "8b", 0.1602, 0.1729, 0.6118], ["N", "4a", 0, 0.3433, 0.1331]], "relaxed_in": "r²SCAN", "starting_structure": "a calculated one from the Alexandria database"}, "values": {"host_band_gap_eV": 3.53, "stable_charges": [1, 0], "transition_levels": [{"charges": "+1/0", "above_valence_band_eV": 3.5, "below_conduction_band_eV": 0.03, "kind": "shallow donor"}]}, "ground_state": {"method": "r²SCAN", "program": "our DFT code", "energy_above_hull_meV_per_atom": 18, "magnetic_order": "none"}, "notes_on_the_results": {"notes": ["VASP then ran DD-RSH-CAM on two of the defect's structures and on the perfect cell, with the atoms held. Those are the states that were stable in r²SCAN or might become so, and the hybrid hasn't tested any other charge. The valence-band top is the perfect cell's highest level, moved by r²SCAN's step from its k-point to the true top, and the gap of 3.5 eV is DD-RSH-CAM's by our DFT code. DD-RSH-CAM's share of exact exchange falls from 100% at short range to 21% at long range, which is the inverse of the crystal's electronic permittivity, and is half way between at 0.3 Å.", "As the Fermi level rises through the gap, the defect's charge goes from +1 to 0. (+1/0) is shallow: no deeper state of its electron was found, and a hydrogen-like model with a calculated band mass of 0.2 free-electron masses binds it by roughly 0.028 eV. No negative state was found to be stable in the gap.", "Counting from the valence-band top, the study from r²SCAN's energies, in HSE06's gap of 2.6 eV, has (+1/0) shallow, about 0.028 eV from the conduction-band bottom by a hydrogen-like model.", "At a charge of +1, it has 2 O at 1.70 Å and 2 N at 1.73 Å, where Ga had 2 N at 1.89 Å and 2 O at 1.91 Å.", "In DD-RSH-CAM some of the charge is in a band at a charge of 0, so that state is left out.", "At a charge of −1 the extra electrons spread widely from each of the search's usual starting structures that settled in PBEsol, whose conduction band lies too low. So four distorted starting structures were relaxed again at a k-point where that band lies 1.26 eV higher. The lowest structure that kept those electrons localised was relaxed in r²SCAN at the usual k-point, and kept them there too.", "These further numbers aren't settled. A state at a charge of 0 isn't counted, since some of the charge is in a band. If it is counted, then by DD-RSH-CAM's own states, at +1 and 0, (+1/0) lies 0.35 eV inside the conduction band. The energy of so spread an electron depends on the cell. At its one k-point, the perfect crystal's lowest empty level lies 1.02 eV above the conduction-band bottom, and the electron gains up to 0.40 eV by exchange with itself.", "A shallow level's depth isn't the hybrid's own, since the model takes its mass and permittivity from the study in r²SCAN. In our tests on nine oxides of Zn, Cd or main-group metals, DD-RSH-CAM's gap was always wider than the measured one, by 0.7 eV on average. So this gap may be too wide, and levels may lie nearer one edge or both than is given."]}, "run_times": {"this_property": ["Our DFT code, r²SCAN DFPT permittivity and Born charges with their ground state (12 atoms, 5×5×5 k-mesh, further k-points of its own for the field's response): 55 s on 16 vCPUs (AMD EPYC).", "Our DFT code, RPA@r²SCAN dielectric matrix at one q-point with its ground state (12 atoms, 4 k-points, 1,260 empty bands, 150 eV screening cutoff): 20 s on 16 vCPUs (AMD EPYC).", "Our DFT code, DD-RSH-CAM single point (12 atoms, 64 k-points): 51 s on 16 vCPUs (AMD EPYC).", "Our DFT code, r²SCAN single point (12 atoms, 72 k-points): 18 s on 4 vCPUs (AMD EPYC 7R43).", "Our DFT code, HSE06 single point (12 atoms, 64 k-points): 21 s on 16 vCPUs (AMD EPYC).", "Our DFT code, r²SCAN single point with band energies (12 atoms, 126 k-points, bands at 4 k-points): 10 s on 4 vCPUs (Intel Xeon Platinum 8375C).", "Our DFT code, r²SCAN DFPT Γ-point phonons, permittivity and Born charges with their ground state (12 atoms, 5×5×5 k-mesh, further k-points of its own for the field's response): 4.1 min on 4 vCPUs (Intel Xeon Platinum 8488C).", "pydefect, finite-size charge corrections, 12 runs: 2 to 3 s each on 4 vCPUs (AMD EPYC), summing to 29 s.", "Its runs, timed or not, include those on the perfect crystal, and the semilocal search for the defect's structures."]}}